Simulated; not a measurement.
{"formula": "Y5Co2Ag2", "space_group": "P-1", "property": "Bader charges", "method": {"name": "r²SCAN, with Bader's analysis of the density", "program": "our DFT code", "known_error": "In our tests on over 100 crystals, our DFT code's and VASP's mean charges of an element differed by 0.01 e in the median, and by about 0.3 e at most, in perchlorates, where our DFT code's match a calculation with all the electrons."}, "notes": ["Sites are numbered by element in the order of the structure's list, and are given only where an element's atoms differ by 0.05 e or more.", "A Bader charge is not an oxidation state: in a salt it's usually smaller, and in an alloy it also counts how the atoms share the space.", "Our own script averages the atoms' charges, and gives any maximum of the density on a bond between two like atoms of a non-metal or metalloid to those atoms.", "Electrons between the atoms, as in an electride, count as an atom's unless the density has a maximum there.", "The remaining notes are on the crystal's structure and ground state.", "r²SCAN puts the magnetic metals Cr, Fe and Co too low in energy beside many of their compounds, so one that has been made can seem unstable, most of all where that element is among its competing phases.", "r²SCAN can give a metal moments that are too large, or that the real one lacks, and can choose the wrong order."], "values": {"mean_charges_e": {"Y": 1.43, "Co": -1.92, "Ag": -1.67}, "charges_of_unlike_sites_e": {"Y1": 1.22, "Y2": 1.22, "Y3": 1.52, "Y4": 1.45, "Y5": 1.45, "Y6": 1.52}, "mean_basin_volumes_Å3": {"Y": 18.0, "Co": 27.0, "Ag": 33.9}}, "structure": {"cell": {"a": 7.193, "b": 7.318, "c": 8.632, "alpha": 89.84, "beta": 68.73, "gamma": 89.01}, "sites": [["Y", "1a", 0, 0, 0], ["Y", "1e", 0.5, 0.5, 0], ["Y", "2i", 0.0612, 0.682, 0.271], ["Y", "2i", 0.2157, 0.1861, 0.2463], ["Y", "2i", 0.2851, 0.6811, 0.7549], ["Y", "2i", 0.4357, 0.1793, 0.7302], ["Co", "2i", 0.1064, 0.3913, 0.9965], ["Co", "2i", 0.397, 0.8918, 0.998], ["Ag", "2i", 0.177, 0.9779, 0.5602], ["Ag", "2i", 0.3188, 0.4855, 0.439]], "relaxed_in": "r²SCAN", "starting_structure": "a calculated one from the Alexandria database"}, "ground_state": {"method": "r²SCAN", "program": "our DFT code", "energy_above_hull_meV_per_atom": 62, "magnetic_order": "antiferromagnetic"}, "notes_on_the_results": {"notes": ["The remaining notes are on the crystal's structure and ground state.", "The crystal's relaxation began in space group Cmce with 18 atoms in the primitive cell, and didn't keep that symmetry."]}, "run_times": {"this_property": ["Our DFT code, r²SCAN single point with Bader charges (36 atoms, 150 k-points, spin-polarised): 38 min on 16 vCPUs (Intel Xeon)."]}}